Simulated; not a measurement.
{"material": "Hf₃Rh₅ on 6H-SiC(000-1)", "family": "contacts to silicon carbide", "design": {"semiconductor": "6H-SiC", "face": "(000-1)", "contact": "Hf3Rh5"}, "name": "Hf₃Rh₅ on 6H-SiC(000-1)", "semiconductor": "6H-SiC", "semiconductor_face": "(000-1)", "contact": "Hf3Rh5", "contact_structure": "relaxed from COD 1523697", "contact_space_group": "Pbam", "spin": "none, so any magnetic order is left out", "terminating_element": null, "segregated_element": null, "method": "Periodic cells of alternating semiconductor and contact, each with two interfaces and its own orientation of the contact, which takes the strain. The learned potential PET-MAD chose each cell's endings and arrangement. Our DFT code then relaxed all but the semiconductor's middle in r²SCAN (PAW, 480 eV). A barrier joins r²SCAN's Fermi level to the bulk's HSE06 band edges through the electrostatic potential in that middle, with spin–orbit coupling in the valence edge. It is the named face's, and the interface energy is the mean of that face's and the opposite one's. The interface energy is against the bulk semiconductor and the strained contact, whose strain energy is the learned potential's, at the chemical potentials given, which are in the middle of any range that is left free, and against the pure element for any added atoms. That with no reservoir has each cell at the potentials that favour it least, of those that the two crystals allow. A relaxation has settled once its forces are under 0.12 eV/Å and the next step promises under 0.03 eV, or once they are under 0.35 eV/Å and two steps have gained under 0.03 eV.", "check_against_measurements": {"summary": "This method failed its comparison with measurements on such contacts. Against 8 published barriers of cleanly laid or reacted contacts on bare 6H-SiC, it was 0.39 eV off (root mean square), and 0.18 eV too high on average. Seven more, on oxygen-covered 3C-SiC, were 0.71 eV too low. Over all 15, the difference between two contacts was 0.51 eV off, which is worse than the 0.41 eV of predicting none, and had the right sign in only 12 of 23 pairs that differ by 0.2 eV or more. Most compounds, and interface energies, are unchecked. The calculated gaps are 0.11 to 0.14 eV under the measured ones in Hara's thesis (Kyoto University). So these values are this method's, and aren't known to be a real contact's.", "properties": {}}, "notes": ["with one cell, the barrier is that of the arrangement found, and another search could give a different one", "on this polar face the barrier is rough, as the potential's slope in the semiconductor's middle is followed in a straight line to the face", "every interface is clean and at 0 K; the search lets the outer 3 to 4 Å of each crystal mix, which for a reactive metal can take up most or all of the contact, as that may be only 11 Å thick", "the search is short and can miss the lowest arrangement, and the barriers have no image lowering or band bending", "the k-mesh is shifted to leave out the zone's centre, so states at a band's very edge aren't sampled; a negative barrier means that the Fermi level lies in the band, and its size is rough", "VASP supplied the band edges' small steps from the k-mesh to the true extrema, and the spin–orbit shift", "the search could add or remove outer atoms, so the element that meets the contact needn't be the one that usually ends this face"], "electron_barrier_eV": 0.96, "hole_barrier_eV": 1.95, "hse06_band_gap_eV": 2.91, "interface_energy_J_per_m2": 1.63, "interface_energy_with_no_reservoir_J_per_m2": 2.44, "values_are": "means over the cells", "cells_without_a_result": 0, "barrier_standard_error_eV": 0.27, "barrier_standard_error_is": "from the 0.27 eV by which such a contact's cells usually scatter", "chemical_potentials_against_the_elements_eV": {"Si": -0.36, "C": -0.36, "Hf": -1.26, "Rh": -0.76}, "cells": [{"contact_face": "(010)", "contact_strains_percent": [-3.8, -4.5], "area_angstrom2": 65.6, "formula": "C70Hf30Rh54Si80", "electron_barrier_eV": 0.96, "hole_barrier_eV": 1.95, "interface_energy_J_per_m2": 1.63, "rough_electron_barrier_at_the_opposite_face_eV": 0.87, "k_mesh": [6, 2, 1], "largest_force_eV_per_angstrom": 0.102, "relaxation_settled": true, "thickest_mixed_layer_angstrom": 0.0, "contact_atoms": 84, "contact_atoms_over_3.6_angstrom_from_the_semiconductors": 61, "structure_from_the_learned_potential": {"lattice_angstrom": [[4.615, 2.664, 0.0], [-6.153, 10.658, 0.0], [3.949, -4.269, 44.527]], "species": ["Rh", "Rh", "Rh", "Hf", "Hf", "Hf", "Rh", "Rh", "Rh", "Rh", "Rh", "Rh", "Hf", "Hf", "Hf", "Rh", "Rh", "Rh", "Si", "Si", "Si", "Si", "Si", "Si", "Si", "Si", "C", "C", "C", "C", "C", "C", "Si", "Si", "Si", "Si", "Si", "Si", "Si", "Si", "C", "C", "C", "C", "C", "C", "C", "C", "Si", "Si", "Si", "Si", "Si", "Si", "Si", "Si", "C", "C", "C", "C", "C", "C", "C", "C", "Si", "Si", "Si", "Si", "Si", "Si", "Si", "Si", "C", "C", "C", "C", "C", "C", "C", "C", "Si", "Si", "Si", "Si", "Si", "Si", "Si", "Si", "C", "C", "C", "C", "C", "C", "C", "C", "Si", "Si", "Si", "Si", "Si", "Si", "Si", "Si", "C", "C", "C", "C", "C", "C", "C", "C", "Si", "Si", "Si", "Si", "Si", "Si", "Si", "Si", "C", "C", "C", "C", "C", "C", "C", "C", "Si", "Si", "Si", "Si", "Si", "Si", "Si", "Si", "C", "C", "C", "C", "C", "C", "C", "C", "Si", "Si", "Si", "Si", "Si", "Si", "Si", "Si", "C", "C", "C", "C", "C", "C", "C", "C", "Si", "Si", "Si", "Si", "Si", "Si", "Si", "Si", "Rh", "Rh", "Rh", "Rh", "Rh", "Rh", "Rh", "Hf", "Rh", "Hf", "Hf", "Rh", "Hf", "Hf", "Rh", "Rh", "Hf", "Rh", "Rh", "Rh", "Rh", "Hf", "Hf", "Hf", "Rh", "Rh", "Rh", "Rh", "Rh", "Rh", "Hf", "Hf", "Hf", "Rh", "Rh", "Rh", "Hf", "Hf", "Hf", "Rh", "Rh", "Rh", "Rh", "Rh", "Rh", "Hf", "Hf", "Hf", "Rh", "Rh", "Rh", "Rh", "Rh", "Rh", "Hf", "Hf", "Hf", "Rh", "Rh", "Rh", "Hf", "Hf", "Hf", "Rh", "Rh", "Rh"], "cartesian_positions_angstrom": [[-2.362, 12.6, -15.303], [-0.234, 8.978, -15.191], [1.706, 5.484, -15.005], [-2.446, 7.62, -14.763], [-4.626, 11.295, -14.902], [-0.541, 4.19, -14.644], [1.655, 2.962, -13.702], [-2.442, 10.193, -13.831], [-0.669, 1.601, -13.576], [-4.766, 8.901, -13.727], [-2.621, 5.215, -13.287], [-0.382, 6.597, -12.992], [-0.243, 9.177, -12.543], [-2.35, 12.429, -12.566], [1.778, 5.328, -12.372], [-2.731, 8.11, -12.211], [-4.681, 11.244, -11.995], [-0.314, 3.724, -11.879], [-0.43, 1.553, -11.086], [-4.679, 9.344, -10.721], [-0.223, 6.963, -10.542], [-1.926, 4.578, -10.591], [-1.776, 9.625, -10.34], [-3.184, 7.043, -10.233], [-3.555, 12.141, -10.043], [1.062, 4.169, -9.986], [2.86, 3.421, -9.865], [-1.709, 11.439, -9.847], [-0.15, 8.77, -9.814], [1.353, 6.131, -9.826], [-1.672, 6.146, -9.664], [-3.263, 8.811, -9.606], [3.109, 3.568, -7.96], [-1.543, 11.529, -7.923], [1.512, 6.224, -7.917], [-0.062, 8.839, -7.877], [-4.516, 11.602, -7.884], [0.094, 3.611, -7.862], [-1.575, 6.186, -7.813], [-3.138, 8.87, -7.774], [-6.104, 10.677, -7.358], [-1.503, 2.694, -7.356], [1.494, 7.976, -7.248], [-0.05, 10.62, -7.236], [-1.581, 7.97, -7.226], [-3.056, 10.657, -7.21], [1.594, 2.695, -7.214], [-0.002, 5.356, -7.208], [-4.638, 7.98, -5.34], [-3.073, 10.664, -5.332], [-3.094, 5.318, -5.346], [-1.552, 7.985, -5.332], [-1.522, 2.672, -5.391], [0.004, 5.333, -5.33], [0.017, 0.011, -5.392], [1.558, 2.674, -5.339], [-1.539, 11.561, -4.724], [1.541, 0.893, -4.722], [-0.012, 8.872, -4.713], [-3.09, 8.877, -4.719], [1.551, 6.21, -4.727], [-1.55, 6.209, -4.716], [3.098, 3.563, -4.743], [0.005, 3.553, -4.725], [-1.538, 11.546, -2.831], [1.538, 0.888, -2.831], [0.0, 8.882, -2.831], [-3.077, 8.882, -2.831], [1.538, 6.217, -2.831], [-1.538, 6.217, -2.831], [3.077, 3.553, -2.831], [0.0, 3.553, -2.831], [-3.077, 12.434, -2.204], [0.0, 1.776, -2.204], [-1.538, 9.77, -2.204], [-4.615, 9.77, -2.204], [0.0, 7.105, -2.204], [-3.077, 7.105, -2.204], [1.538, 4.441, -2.204], [-1.538, 4.441, -2.204], [-3.077, 12.434, -0.317], [0.0, 1.776, -0.317], [-1.538, 9.77, -0.317], [-4.615, 9.77, -0.317], [0.0, 7.105, -0.317], [-3.077, 7.105, -0.317], [1.538, 4.441, -0.317], [-1.538, 4.441, -0.317], [-4.615, 7.993, 0.307], [-3.077, 10.658, 0.307], [-3.077, 5.329, 0.307], [-1.538, 7.993, 0.307], [-1.538, 2.664, 0.307], [0.0, 5.329, 0.307], [0.0, 0.0, 0.307], [1.538, 2.664, 0.307], [-4.615, 7.993, 2.2], [-3.077, 10.658, 2.2], [-3.077, 5.329, 2.2], [-1.538, 7.993, 2.2], [-1.538, 2.664, 2.2], [0.0, 5.329, 2.2], [0.0, 0.0, 2.2], [1.538, 2.664, 2.2], [-3.077, 12.434, 2.831], [0.0, 1.776, 2.831], [-1.538, 9.77, 2.831], [-4.615, 9.77, 2.831], [0.0, 7.105, 2.831], [-3.077, 7.105, 2.831], [1.538, 4.441, 2.831], [-1.538, 4.441, 2.831], [-3.078, 12.432, 4.718], [0.001, 1.775, 4.718], [-1.539, 9.768, 4.717], [-4.614, 9.768, 4.716], [0.001, 7.104, 4.714], [-3.077, 7.103, 4.715], [1.54, 4.439, 4.718], [-1.539, 4.437, 4.715], [-1.537, 11.548, 5.345], [1.535, 0.884, 5.356], [-0.001, 8.88, 5.348], [-3.077, 8.878, 5.35], [1.536, 6.214, 5.35], [-1.536, 6.214, 5.338], [3.081, 3.548, 5.35], [0.0, 3.553, 5.35], [-1.535, 6.211, 7.214], [-1.535, 11.551, 7.224], [-0.003, 8.876, 7.232], [-3.076, 8.871, 7.232], [3.083, 3.546, 7.232], [-0.004, 3.558, 7.232], [1.534, 6.215, 7.234], [-4.618, 11.54, 7.242], [-3.06, 10.659, 7.844], [-3.064, 5.335, 7.846], [1.54, 2.666, 7.85], [-1.539, 2.658, 7.853], [-1.541, 7.971, 7.861], [-0.012, 10.656, 7.864], [-0.012, 5.333, 7.887], [-1.544, 13.312, 7.911], [-3.04, 10.663, 9.717], [-3.058, 5.339, 9.725], [1.55, 2.672, 9.723], [3.069, 5.33, 9.73], [-1.543, 7.952, 9.75], [-0.016, 10.64, 9.753], [-0.02, 5.343, 9.796], [-1.548, 13.311, 9.832], [-3.079, 8.882, 10.295], [-0.008, 8.854, 10.319], [-4.578, 11.543, 10.317], [1.548, 6.231, 10.333], [0.005, 3.538, 10.349], [3.044, 3.582, 10.424], [-1.518, 11.517, 10.509], [-1.558, 6.212, 10.526], [-3.163, 9.044, 12.106], [0.076, 8.486, 12.135], [-4.402, 11.487, 12.145], [1.436, 6.534, 12.166], [0.108, 3.413, 12.187], [2.862, 3.795, 12.326], [-1.453, 11.354, 12.5], [-1.769, 6.168, 12.597], [0.147, 1.545, 13.551], [-3.644, 7.366, 13.58], [1.052, 4.908, 13.679], [-1.552, 9.049, 13.695], [-1.435, 4.019, 13.777], [2.919, 1.974, 13.787], [-4.335, 9.973, 13.952], [0.872, 7.688, 14.872], [-1.41, 6.503, 15.174], [-1.687, 11.162, 15.265], [2.922, 4.301, 15.386], [0.643, 3.055, 15.717], [-4.977, 11.243, 16.31], [-3.209, 8.2, 16.199], [1.048, 5.72, 16.667], [-0.808, 9.182, 16.584], [-1.278, 4.374, 16.839], [3.252, 2.106, 16.898], [-0.896, 2.001, 17.965], [-3.086, 5.892, 17.776], [-5.022, 9.121, 17.945], [1.396, 3.416, 18.386], [-0.692, 7.082, 18.29], [-2.672, 10.48, 18.416], [-0.744, 4.609, 19.47], [-2.84, 8.105, 19.493], [1.31, 0.964, 19.405], [1.559, 5.922, 19.507], [-0.499, 9.427, 19.56], [3.61, 2.346, 19.638], [-0.888, 2.146, 20.68], [-2.933, 5.657, 20.632], [-4.98, 9.225, 20.706], [1.339, 3.423, 21.114], [-0.702, 6.951, 21.056], [-2.741, 10.514, 21.14], [1.158, 5.694, 22.355], [-0.856, 9.193, 22.36], [3.208, 2.14, 22.386], [-1.151, 4.358, 22.371], [-3.171, 7.869, 22.355], [0.9, 0.802, 22.338], [3.027, 4.411, 23.636], [1.0, 7.933, 23.66], [-1.06, 11.478, 23.598], [0.641, 3.023, 24.045], [-1.394, 6.553, 24.064], [-3.449, 10.106, 23.999], [0.776, 5.452, 25.182], [-1.266, 9.007, 25.16], [2.838, 1.91, 25.154], [-1.53, 4.11, 25.292], [-3.579, 7.69, 25.252], [0.541, 0.569, 25.234], [2.983, 4.305, 26.38], [0.889, 7.919, 26.396], [-1.148, 11.464, 26.33], [0.763, 2.999, 26.805], [-1.362, 6.637, 26.829], [-3.369, 10.189, 26.72], [-1.103, 4.319, 28.034], [-3.271, 7.988, 28.064], [0.95, 0.725, 28.076], [1.193, 5.645, 28.015], [-0.958, 9.304, 28.062], [3.25, 2.07, 28.127]]}, "structure_relaxed_in_r2scan": {"lattice_angstrom": [[4.615, 2.664, 0.0], [-6.153, 10.658, 0.0], [3.98, -4.271, 44.521]], "species": ["Rh", "Rh", "Rh", "Hf", "Hf", "Hf", "Rh", "Rh", "Rh", "Rh", "Rh", "Rh", "Hf", "Hf", "Hf", "Rh", "Rh", "Rh", "Si", "Si", "Si", "Si", "Si", "Si", "Si", "Si", "C", "C", "C", "C", "C", "C", "Si", "Si", "Si", "Si", "Si", "Si", "Si", "Si", "C", "C", "C", "C", "C", "C", "C", "C", "Si", "Si", "Si", "Si", "Si", "Si", "Si", "Si", "C", "C", "C", "C", "C", "C", "C", "C", "Si", "Si", "Si", "Si", "Si", "Si", "Si", "Si", "C", "C", "C", "C", "C", "C", "C", "C", "Si", "Si", "Si", "Si", "Si", "Si", "Si", "Si", "C", "C", "C", "C", "C", "C", "C", "C", "Si", "Si", "Si", "Si", "Si", "Si", "Si", "Si", "C", "C", "C", "C", "C", "C", "C", "C", "Si", "Si", "Si", "Si", "Si", "Si", "Si", "Si", "C", "C", "C", "C", "C", "C", "C", "C", "Si", "Si", "Si", "Si", "Si", "Si", "Si", "Si", "C", "C", "C", "C", "C", "C", "C", "C", "Si", "Si", "Si", "Si", "Si", "Si", "Si", "Si", "C", "C", "C", "C", "C", "C", "C", "C", "Si", "Si", "Si", "Si", "Si", "Si", "Si", "Si", "Rh", "Rh", "Rh", "Rh", "Rh", "Rh", "Rh", "Hf", "Rh", "Hf", "Hf", "Rh", "Hf", "Hf", "Rh", "Rh", "Hf", "Rh", "Rh", "Rh", "Rh", "Hf", "Hf", "Hf", "Rh", "Rh", "Rh", "Rh", "Rh", "Rh", "Hf", "Hf", "Hf", "Rh", "Rh", "Rh", "Hf", "Hf", "Hf", "Rh", "Rh", "Rh", "Rh", "Rh", "Rh", "Hf", "Hf", "Hf", "Rh", "Rh", "Rh", "Rh", "Rh", "Rh", "Hf", "Hf", "Hf", "Rh", "Rh", "Rh", "Hf", "Hf", "Hf", "Rh", "Rh", "Rh"], "cartesian_positions_angstrom": [[-2.385, 12.613, -15.309], [-0.28, 8.966, -15.195], [1.69, 5.477, -15.112], [-2.521, 7.672, -14.797], [-4.65, 11.301, -14.915], [-0.548, 4.166, -14.701], [1.629, 2.976, -13.719], [-2.487, 10.206, -13.797], [-0.708, 1.613, -13.604], [-4.807, 8.909, -13.729], [-2.656, 5.279, -13.557], [-0.381, 6.632, -13.098], [-0.262, 9.164, -12.532], [-2.392, 12.452, -12.597], [1.746, 5.384, -12.446], [-2.775, 8.095, -12.218], [-4.723, 11.266, -11.992], [-0.314, 3.707, -11.888], [-0.481, 1.54, -11.101], [-4.699, 9.345, -10.751], [-0.229, 6.955, -10.58], [-1.846, 4.482, -10.504], [-1.781, 9.62, -10.341], [-3.188, 7.014, -10.256], [-3.561, 12.121, -10.052], [1.063, 4.174, -10.013], [2.847, 3.409, -9.849], [-1.718, 11.425, -9.83], [-0.155, 8.759, -9.816], [1.35, 6.117, -9.807], [-1.666, 6.112, -9.677], [-3.278, 8.801, -9.621], [3.111, 3.563, -7.951], [-1.537, 11.523, -7.92], [1.508, 6.223, -7.902], [-0.055, 8.838, -7.885], [-4.514, 11.595, -7.876], [0.099, 3.611, -7.851], [-1.57, 6.185, -7.82], [-3.134, 8.868, -7.789], [-6.104, 10.671, -7.345], [-1.503, 2.692, -7.345], [1.5, 7.978, -7.242], [-0.04, 10.617, -7.235], [-1.577, 7.969, -7.23], [-3.05, 10.649, -7.2], [1.598, 2.691, -7.2], [-0.002, 5.357, -7.195], [-4.634, 7.98, -5.344], [-3.068, 10.661, -5.331], [-3.091, 5.32, -5.346], [-1.548, 7.985, -5.338], [-1.52, 2.672, -5.388], [0.003, 5.335, -5.327], [0.02, 0.008, -5.389], [1.561, 2.674, -5.335], [-1.535, 11.558, -4.721], [1.544, 0.892, -4.72], [-0.009, 8.873, -4.712], [-3.086, 8.876, -4.717], [1.552, 6.212, -4.723], [-1.548, 6.211, -4.713], [3.1, 3.564, -4.736], [0.007, 3.554, -4.721], [-1.538, 11.546, -2.831], [1.538, 0.888, -2.831], [0.0, 8.882, -2.831], [-3.077, 8.882, -2.831], [1.538, 6.217, -2.831], [-1.538, 6.217, -2.831], [3.077, 3.553, -2.831], [0.0, 3.553, -2.831], [-3.077, 12.434, -2.204], [0.0, 1.776, -2.204], [-1.538, 9.77, -2.204], [-4.615, 9.77, -2.204], [0.0, 7.105, -2.204], [-3.077, 7.105, -2.204], [1.538, 4.441, -2.204], [-1.538, 4.441, -2.204], [-3.077, 12.434, -0.317], [0.0, 1.776, -0.317], [-1.538, 9.77, -0.317], [-4.615, 9.77, -0.317], [0.0, 7.105, -0.317], [-3.077, 7.105, -0.317], [1.538, 4.441, -0.317], [-1.538, 4.441, -0.317], [-4.615, 7.993, 0.307], [-3.077, 10.658, 0.307], [-3.077, 5.329, 0.307], [-1.538, 7.993, 0.307], [-1.538, 2.664, 0.307], [0.0, 5.329, 0.307], [0.0, 0.0, 0.307], [1.538, 2.664, 0.307], [-4.615, 7.993, 2.2], [-3.077, 10.658, 2.2], [-3.077, 5.329, 2.2], [-1.538, 7.993, 2.2], [-1.538, 2.664, 2.2], [0.0, 5.329, 2.2], [0.0, 0.0, 2.2], [1.538, 2.664, 2.2], [-3.077, 12.434, 2.831], [0.0, 1.776, 2.831], [-1.538, 9.77, 2.831], [-4.615, 9.77, 2.831], [0.0, 7.105, 2.831], [-3.077, 7.105, 2.831], [1.538, 4.441, 2.831], [-1.538, 4.441, 2.831], [-3.076, 12.434, 4.72], [0.001, 1.777, 4.719], [-1.538, 9.771, 4.72], [-4.613, 9.77, 4.717], [0.001, 7.106, 4.716], [-3.076, 7.105, 4.717], [1.54, 4.441, 4.72], [-1.538, 4.44, 4.717], [-1.535, 11.551, 5.344], [1.536, 0.885, 5.353], [-0.0, 8.882, 5.347], [-3.076, 8.88, 5.348], [1.537, 6.216, 5.348], [-1.534, 6.216, 5.336], [3.081, 3.551, 5.347], [0.001, 3.555, 5.347], [-1.532, 6.215, 7.217], [-1.532, 11.554, 7.229], [-0.001, 8.881, 7.236], [-3.073, 8.875, 7.237], [3.083, 3.55, 7.234], [-0.002, 3.559, 7.235], [1.536, 6.217, 7.238], [-4.616, 11.544, 7.246], [-3.056, 10.663, 7.839], [-3.062, 5.339, 7.839], [1.543, 2.669, 7.846], [-1.537, 2.661, 7.851], [-1.537, 7.975, 7.857], [-0.009, 10.661, 7.866], [-0.008, 5.334, 7.879], [-1.544, 13.317, 7.907], [-3.041, 10.664, 9.714], [-3.058, 5.34, 9.723], [1.548, 2.676, 9.725], [3.068, 5.332, 9.736], [-1.534, 7.954, 9.756], [-0.013, 10.648, 9.767], [-0.013, 5.339, 9.796], [-1.548, 13.322, 9.838], [-3.07, 8.887, 10.294], [-0.001, 8.858, 10.32], [-4.573, 11.548, 10.313], [1.546, 6.237, 10.328], [0.007, 3.533, 10.35], [3.038, 3.588, 10.434], [-1.523, 11.528, 10.508], [-1.549, 6.208, 10.506], [-3.12, 9.056, 12.108], [0.1, 8.512, 12.149], [-4.385, 11.473, 12.141], [1.433, 6.532, 12.174], [0.094, 3.373, 12.191], [2.86, 3.802, 12.346], [-1.512, 11.393, 12.507], [-1.746, 6.111, 12.577], [0.148, 1.498, 13.564], [-3.544, 7.347, 13.578], [1.04, 4.882, 13.638], [-1.515, 9.102, 13.701], [-1.443, 4.001, 13.769], [2.867, 1.985, 13.826], [-4.364, 9.927, 13.892], [0.838, 7.697, 14.977], [-1.433, 6.457, 15.218], [-1.623, 11.209, 15.269], [2.898, 4.328, 15.404], [0.616, 3.056, 15.696], [-4.945, 11.255, 16.243], [-3.196, 8.236, 16.183], [1.024, 5.702, 16.736], [-0.833, 9.213, 16.62], [-1.32, 4.344, 16.913], [3.256, 2.112, 16.876], [-0.878, 1.967, 17.98], [-3.1, 5.906, 17.793], [-5.038, 9.149, 17.936], [1.399, 3.408, 18.374], [-0.701, 7.091, 18.312], [-2.694, 10.493, 18.422], [-0.724, 4.62, 19.476], [-2.853, 8.119, 19.491], [1.304, 0.962, 19.43], [1.578, 5.935, 19.529], [-0.514, 9.435, 19.556], [3.606, 2.34, 19.637], [-0.882, 2.132, 20.688], [-2.95, 5.677, 20.628], [-4.988, 9.223, 20.712], [1.344, 3.42, 21.116], [-0.712, 6.962, 21.083], [-2.752, 10.514, 21.15], [1.154, 5.687, 22.338], [-0.866, 9.21, 22.361], [3.21, 2.136, 22.378], [-1.158, 4.352, 22.338], [-3.179, 7.872, 22.359], [0.898, 0.803, 22.357], [3.021, 4.409, 23.611], [0.994, 7.925, 23.62], [-1.067, 11.485, 23.6], [0.636, 3.024, 24.029], [-1.4, 6.55, 24.037], [-3.453, 10.106, 24.007], [0.763, 5.442, 25.141], [-1.288, 8.989, 25.121], [2.806, 1.897, 25.127], [-1.54, 4.104, 25.28], [-3.604, 7.67, 25.268], [0.509, 0.558, 25.256], [2.965, 4.316, 26.362], [0.898, 7.899, 26.366], [-1.162, 11.459, 26.332], [0.74, 3.022, 26.796], [-1.341, 6.608, 26.788], [-3.378, 10.182, 26.749], [-1.138, 4.307, 28.036], [-3.234, 7.956, 28.005], [0.942, 0.761, 28.034], [1.168, 5.643, 27.999], [-0.933, 9.278, 28.018], [3.238, 2.092, 28.096]]}}], "notes_on_the_results": {"notes": ["the search could add or remove atoms at the chemical potentials given, as if from a reservoir, and the interface energy includes what that gained; had the two crystals been their only source, with pure elements left over, the same cells would give 2.44 J/m², or less if those elements reacted in turn"]}, "run_times": ["structure search with the learned potential PET-MAD (234 atoms): 1,111 s on 16 vCPUs (AMD EPYC).", "r²SCAN relaxation in our DFT code (234 atoms): 1,368 s on 16 vCPUs (Intel Xeon).", "r²SCAN single point in our DFT code (234 atoms): 1,406 s on 16 vCPUs (AMD EPYC)."]}